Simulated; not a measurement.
{"formula": "ScZrFeRh", "space_group": "P4mm", "property": "magnetic ordering temperature, exchange couplings and magnons", "method": {"name": "r²SCAN linear response, with a classical Monte Carlo", "program": "The DFT code and UppASD 6.0.2"}, "notes": ["The spins are turned slightly, with all the electrons free to relax, and the energy is mapped on E = −Σ J e·e over pairs of unit vectors, so a positive J favours parallel spins.", "The model leaves out anisotropy, which can hold a collinear order against a small gain.", "The Curie–Weiss temperature is much rougher than an ordering temperature, and can have the wrong sign where couplings compete.", "A coupling's neighbours are the number of such pairs that an atom of its first site has, on average.", "The remaining notes are on the crystal's structure and ground state.", "r²SCAN puts the magnetic metals Cr, Fe and Co too low in energy beside many of their compounds, so one that has been made can seem unstable, most of all where that element is among its competing phases.", "r²SCAN can give a metal moments that are too large, or that the real one lacks, and can choose the wrong order."], "caution": "Some of these results are doubtful; see the notes after them.", "values": {"neel_temperature_K": null, "mean_field_temperature_K": null, "curie_weiss_temperature_K": 292, "model_keeps_the_order": false, "magnon_bandwidth_meV": null, "mean_spins_by_hirshfeld_partitioning_μB": {"Fe": 1.17}, "chief_couplings": [{"pair": "Fe–Fe", "distance_Å": 3.19, "neighbours": 2, "spins": "parallel", "J_meV": 17.7}, {"pair": "Fe–Fe", "distance_Å": 3.19, "neighbours": 2, "spins": "opposed", "J_meV": 6.9}, {"pair": "Fe–Fe", "distance_Å": 4.51, "neighbours": 4, "spins": "opposed", "J_meV": -4.2}, {"pair": "Fe–Fe", "distance_Å": 6.38, "neighbours": 2, "spins": "parallel", "J_meV": 7.6}, {"pair": "Fe–Fe", "distance_Å": 6.38, "neighbours": 2, "spins": "parallel", "J_meV": 1.9}, {"pair": "Fe–Fe", "distance_Å": 6.47, "neighbours": 2, "spins": "parallel", "J_meV": 12.8}, {"pair": "Fe–Fe", "distance_Å": 7.88, "neighbours": 8, "spins": "opposed", "J_meV": -0.6}, {"pair": "Fe–Fe", "distance_Å": 9.56, "neighbours": 2, "spins": "parallel", "J_meV": 1.6}, {"pair": "Fe–Fe", "distance_Å": 9.56, "neighbours": 2, "spins": "opposed", "J_meV": 0.3}, {"pair": "Fe–Fe", "distance_Å": 12.94, "neighbours": 2, "spins": "parallel", "J_meV": 1.7}]}, "structure": {"cell": {"a": 3.188, "c": 6.469}, "sites": [["Sc", "1a", 0, 0, 0], ["Zr", "1a", 0, 0, 0.4803], ["Fe", "1b", 0.5, 0.5, 0.2518], ["Rh", "1b", 0.5, 0.5, 0.743]], "relaxed_in": "r²SCAN", "starting_structure": "a calculated one from the Alexandria database"}, "ground_state": {"method": "r²SCAN", "program": "dft", "energy_above_hull_meV_per_atom": 120, "magnetic_order": "antiferromagnetic", "kind_of_order_is_decided_in_this_method": false}, "notes_on_the_results": {"notes": ["In this calculation it is a metal. The moment on Rh (0.10 μB) counts as induced, and not as a spin. Induced moments are by Hirshfeld's partitioning. The spins of Fe are given the atoms' own moments, by Hirshfeld's partitioning, since the DFT code's figure for the moment that turns with each is much smaller, or of the other sign. The magnons depend on that choice, and are rough.", "All of one atom's couplings add up to: Fe +96.3 meV. In such a sum each counts as positive where it favours this order. The model fades them out between 12 and 24 Å, and each sum is of the faded ones, though the chief couplings are given whole. Pairs that the crystal's symmetry relates have different couplings in this order, which no Heisenberg model on a rigid lattice would give. One cause may be that the order strains the cell, so that the pairs' lengths differ from those listed by up to 0.02 Å. The couplings are therefore averaged for all but the magnons, and then add up to: Fe +71.3 meV. In the model, parallel spins lie 2.1 meV per spin below this order, with the structure held.", "Cooled in UppASD, the model ends in another collinear order, 2.1 meV per spin below this order. That gain is 5.6% of the cooled state's energy. In that state the Fe–Fe pairs at 3.19 Å that are opposed in this order have a mean cosine of +1.00, and the Fe–Fe pairs at 4.51 Å that are opposed in this order have a mean cosine of +1.00.", "In a classical Monte Carlo (UppASD) the cooled state orders at 209 K, against 292 K in mean field. Since that state isn't the collinear order that was calculated, neither of its temperatures is given as a value. Couplings from small turns may not hold so far from the calculated order, so they suggest only that turning some spins would lower it. Moments this small change their size as they turn, which the model leaves out, so the temperatures may be wrong by a factor of two or more.", "The response is on a k-mesh of 768 points, with a smearing of 0.1 eV.", "A metal's distant couplings converge slowly. In our test on 142 metals of up to 16 atoms, by the force theorem, a k-mesh 1.5 times as fine, with the couplings faded out by 36 Å, changed the mean-field temperature by a median 1%. It changed those stiffnesses and magnon speeds that we would give as values by a median 3%, and one in ten by over 14%, and it reversed the order's stability against small turns in 9 of the metals.", "The remaining notes are on the crystal's structure and ground state.", "The magnetic order is undecided, since the lowest states are too close to rank with confidence.", "In its magnetic order, a distortion strains the crystal by up to 0.3%, which is averaged out in the structure that is given."]}, "run_times": {"this_property": ["r²SCAN single point (8 atoms, 108 k-points, spin-polarised, light settings): 13 s on 4 vCPUs (Intel Xeon).", "r²SCAN single point with exchange couplings (8 atoms, 768 k-points, spin-polarised): 6.6 min on 16 vCPUs (Intel Xeon).", "UppASD, classical Heisenberg Monte Carlo temperature scan with the model's ground state and spin waves (2 spins and 894 couplings per cell, supercells of some thousands of spins): 9.8 min on 2 vCPUs (AMD EPYC).", "Together these used 2.1 vCPU-hours."]}}